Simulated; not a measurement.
{"formula": "Hf2Ti3In2", "space_group": "C2/m", "property": "magnetic moments under pressure", "method": {"name": "r²SCAN, from cells of slightly less and more volume with the shape and atoms relaxed, at 0 K", "program": "dft", "known_error": "In our tests of r²SCAN on three strongly magnetic metals, the net moment's fall with pressure was within 12% of the measured one in two of them, but three times too small in YFe₂, and in 29 crystals whose d ln m/d ln V was 1 or more, another meta-GGA found no magnetic order in half, and typically differed by a factor of two in the rest."}, "notes": ["The values leave out spin–orbit coupling.", "The remaining notes are on the crystal's structure and ground state.", "r²SCAN can give a metal moments that are too large, or that the real one lacks, and can choose the wrong order."], "structure": {"cell": {"a": 11.133, "b": 3.512, "c": 7.335, "beta": 102.66}, "sites": [["Hf", "4i", 0.4189, 0, 0.2793], ["Ti", "2a", 0, 0, 0], ["Ti", "4i", 0.2916, 0, 0.8768], ["In", "4i", 0.1464, 0, 0.4117]], "relaxed_in": "r²SCAN", "starting_structure": "a calculated one from the Alexandria database"}, "values": {"log_moment_slope_with_log_volume": 1.9, "hydrostatic_bulk_modulus_GPa": 102}, "ground_state": {"method": "r²SCAN", "program": "dft", "energy_above_hull_meV_per_atom": 62, "magnetic_order": "antiferromagnetic"}, "notes_on_the_results": {"notes": ["With 2% less and more volume (steps of 0.02 in ln V), and the shape and atoms relaxed, in the same magnetic order, the pressure changes by +2.11 and −1.95 GPa, which is a bulk modulus of 102 GPa. Each 1% of volume changes a by 0.30%, b by 0.38% and c by 0.30%, and the angles too.", "The integral of the spin density's size, which is 0.54 μB per atom, changes by −3.93% when squeezed and by +3.66% when stretched, so d ln m/d ln V is 1.90."]}, "run_times": {"this_property": ["r²SCAN relaxation in a fixed cell, 9 runs (14 atoms, 375 k-points, spin-polarised): from 41 s (2 steps) to 2.8 min (4 steps) on 16 vCPUs, summing to 17 min."]}}